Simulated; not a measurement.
{"formula": "Ti8FeZn3", "space_group": "P4/mmm", "property": "orbital make-up of the electronic states", "method": {"name": "r²SCAN, with Löwdin's projections of the states", "program": "our DFT code", "known_error": "In our tests on 61 crystals, our DFT code and VASP agreed within 0.05 eV on a centre and 1 point on a share nine times in ten, but another choice of orbitals often changes a share by 10 to 60% of itself, and typically moves a centre by 0.1 eV, or by 0.3 for an early metal's d and 0.7 for a metal's p."}, "notes": ["Our DFT code projects the states on free atoms' orbitals, made orthogonal by Löwdin's method, and our own script averages over energy, so counts and shares are approximate.", "A shell's centre is the mean energy of the middle 80% of its filled states, over all its element's atoms, and its marks are the means around their 10% and 90% points. Its count includes its share of the bonds, so a formally empty shell has one too.", "In our tests against measurement (in arXiv:1505.05245 and arXiv:2007.11150), r²SCAN put the d states of Zn and Cd 1.6 to 3.2 eV too high.", "Energies are from the Fermi level, and states are counted down to −12 eV, or −17 for Ti 3d and Zn 3d. A shell may have gaps between its marks, so its centre is a mean and needn't be a level. Weight in a distant band can pull a mark far out, and the centre too.", "Densities of states are of both spins, and are converged to about 5%, except beside narrow peaks and in dips. Those at the Fermi level are averaged over about 0.1 eV, so beside a steep edge they take in its tail.", "The rest of the states lies in shells that aren't named, such as most elements' outer s, or in no orbital, as between the atoms. Most metals' empty p shells aren't projected on, so their neighbours' counts and shares take in part of that weight.", "The remaining notes are on the crystal's structure and ground state.", "r²SCAN puts the magnetic metals Cr, Fe and Co too low in energy beside many of their compounds, so one that has been made can seem unstable, most of all where that element is among its competing phases."], "values": {"filled_shells": {"Ti 3d": {"electrons_per_atom": 3.0, "centre_eV": -1.44, "lower_mark_eV": -3.3, "upper_mark_eV": -0.4}, "Fe 3d": {"electrons_per_atom": 7.0, "centre_eV": -1.85, "lower_mark_eV": -3.0, "upper_mark_eV": -0.8}, "Zn 3d": {"electrons_per_atom": 9.9, "centre_eV": -7.35, "lower_mark_eV": -7.6, "upper_mark_eV": -7.1}}, "states_at_the_fermi_level_per_eV_per_atom": 0.75, "mean_states_per_eV_per_atom_in_ranges_from_the_fermi_level": {"−1.5 to 0 eV": 1.09, "−0.3 to 0 eV": 0.59, "0 to 0.3 eV": 0.94, "0 to 1.5 eV": 1.3}, "shares_at_the_fermi_level_percent": {"Ti 3d": 74, "Fe 3d": 4, "Zn 3d": 1, "the rest": 21}, "states_at_the_fermi_level_per_eV_per_atom_of_its_element": {"Ti 3d": 0.84, "Fe 3d": 0.37, "Zn 3d": 0.017}}, "structure": {"cell": {"a": 2.984, "c": 20.972}, "sites": [["Ti", "2g", 0, 0, 0.1585], ["Ti", "2g", 0, 0, 0.3272], ["Ti", "2h", 0.5, 0.5, 0.0696], ["Ti", "2h", 0.5, 0.5, 0.4161], ["Fe", "1a", 0, 0, 0], ["Zn", "1b", 0, 0, 0.5], ["Zn", "2h", 0.5, 0.5, 0.2428]], "relaxed_in": "r²SCAN", "starting_structure": "a guess, made by putting other elements into another crystal's structure, and relaxing or resizing it with learned potentials"}, "ground_state": {"method": "r²SCAN", "program": "our DFT code", "energy_above_hull_meV_per_atom": 11, "magnetic_order": "none"}, "notes_on_the_results": {"notes": ["Within 1.5 eV of the Fermi level the density of states, per eV and atom and averaged over about 0.1 eV, is highest (2.15) at +1.05 eV. Within 1.5 eV of the Fermi level it is lowest (0.55) at −0.20 eV."]}, "run_times": {"this_property": ["Our DFT code, r²SCAN single point with density of states (12 atoms, 432 k-points, 1,936-point k-mesh for the density of states): 28 s on 16 vCPUs (AMD EPYC)."]}}